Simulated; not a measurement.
{"formula": "Ti4Fe5Zn", "space_group": "P4/mmm", "property": "Bader charges", "method": {"name": "r²SCAN, with Bader's analysis of the density", "program": "our DFT code", "known_error": "In our tests on over 100 crystals, our DFT code's and VASP's mean charges of an element differed by 0.01 e in the median, and by about 0.3 e at most, in perchlorates, where our DFT code's match a calculation with all the electrons."}, "notes": ["Sites are numbered by element in the order of the structure's list, and are given only where an element's atoms differ by 0.05 e or more.", "A Bader charge is not an oxidation state: in a salt it's usually smaller, and in an alloy it also counts how the atoms share the space.", "Our own script averages the atoms' charges, and gives any maximum of the density on a bond between two like atoms of a non-metal or metalloid to those atoms.", "Electrons between the atoms, as in an electride, count as an atom's unless the density has a maximum there.", "The remaining notes are on the crystal's structure and ground state.", "r²SCAN puts the magnetic metals Cr, Fe and Co too low in energy beside many of their compounds, so one that has been made can seem unstable, most of all where that element is among its competing phases.", "r²SCAN can give a metal moments that are too large, or that the real one lacks, and can choose the wrong order."], "values": {"mean_charges_e": {"Ti": 1.2, "Fe": -0.92, "Zn": -0.22}, "charges_of_unlike_sites_e": {"Fe1": -1.21, "Fe2": -1.18, "Fe3": -0.5}, "mean_basin_volumes_Å3": {"Ti": 10.2, "Fe": 16.1, "Zn": 13.2}}, "structure": {"cell": {"a": 3.03, "c": 14.663}, "sites": [["Ti", "2g", 0, 0, 0.1017], ["Ti", "2g", 0, 0, 0.305], ["Fe", "1c", 0.5, 0.5, 0], ["Fe", "2h", 0.5, 0.5, 0.2044], ["Fe", "2h", 0.5, 0.5, 0.4057], ["Zn", "1b", 0, 0, 0.5]], "relaxed_in": "r²SCAN", "starting_structure": "a calculated one from the Alexandria database"}, "ground_state": {"method": "r²SCAN", "program": "our DFT code", "energy_above_hull_meV_per_atom": 98, "magnetic_order": "ferrimagnetic"}, "run_times": {"this_property": ["Our DFT code, r²SCAN single point with Bader charges (10 atoms, 676 k-points, spin-polarised): 1.7 min on 4 vCPUs (AMD EPYC)."]}}